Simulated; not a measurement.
{"formula": "BaZn2(BO3)2", "space_group": "P2_12_12_1", "property": "piezoelectric response", "method": {"name": "r²SCAN, from the Berry phases and stresses of strained cells, the Born charges and the vibrations at Γ, at 0 K", "program": "dft", "known_error": "In our tests of r²SCAN on three crystals like wurtzite, d₃₃ was 2 to 20% from the measured one, and a soft crystal's coefficients, or those whose electrons' and atoms' parts largely cancel, can be much further off."}, "notes": ["The coefficients are the independent ones of one domain, in Voigt's notation, with x along a and y in the plane of a and b. e is for a held strain, and d for a free crystal. Both change sign in the inverted crystal.", "The remaining notes are on the crystal's structure and ground state.", "The gap in r²SCAN is typically 20 to 30% too narrow, by our tests."], "values": {"largest_longitudinal_e_C_per_m2": 0.12, "largest_longitudinal_d_pC_per_N": 1.7, "largest_shear_d_pC_per_N": 10.5, "size_of_hydrostatic_d_pC_per_N": 0.0, "largest_longitudinal_g_mV_m_per_N": 16.9, "largest_thickness_coupling_k2_percent": 0.1, "largest_shear_thickness_coupling_k2_percent": 1.0, "largest_clamped_film_e31f_C_per_m2": 0.37, "largest_harvesting_figure_GPa": 1.2, "e_C_per_m2": {"e14": 0.37, "e25": -0.01, "e36": -0.03}, "d_pC_per_N": {"d14": 10.5, "d25": -0.4, "d36": -1.5}, "elastic_constants_GPa": {"C11": 161, "C12": 53.8, "C13": 58.5, "C22": 77.6, "C23": 75.0, "C33": 119, "C44": 34.6, "C55": 24.8, "C66": 23.3}}, "structure": {"cell": {"a": 4.922, "b": 9.307, "c": 12.131}, "sites": [["Ba", "4a", 0.0306, 0.1047, 0.271], ["Zn", "4a", 0.0473, 0.1302, 0.6052], ["Zn", "4a", 0.0497, 0.3417, 0.0314], ["B", "4a", 0.0303, 0.166, 0.8337], ["B", "4a", 0.0598, 0.4105, 0.5067], ["O", "4a", 0.0372, 0.8342, 0.9054], ["O", "4a", 0.0867, 0.9386, 0.0861], ["O", "4a", 0.0997, 0.5932, 0.748], ["O", "4a", 0.1219, 0.7495, 0.5926], ["O", "4a", 0.1692, 0.5394, 0.0128], ["O", "4a", 0.1922, 0.8335, 0.3425]], "relaxed_in": "r²SCAN", "starting_structure": "a measured one from the Crystallography Open Database"}, "ground_state": {"method": "r²SCAN", "program": "dft", "energy_above_hull_meV_per_atom": 5, "magnetic_order": "none"}, "notes_on_the_results": {"notes": ["The longitudinal e is largest in size along (x, y, z) = (0.58, 0.58, 0.58), at +0.12 C/m². Of that, +0.05 comes from the electrons with the atoms held, and +0.07 from the atoms' shifts, to which the vibration at 65 cm⁻¹ (43% O, 37% Ba and 16% Zn, by kinetic energy) gives +0.14.", "A plate's most nearly longitudinal thickness vibration has a coupling k² of up to 0.1%, with the plate's normal along (x, y, z) = (0.51, 0.63, 0.58). Along it, the static permittivity with the cell held is 10.9, and the stiffness against stretching is 116 GPa. A shear thickness vibration's k² is up to 1.0%, with the normal along (x, y, z) = (0.71, 0.71, 0.00). Its motion is along (x, y, z) = (0.00, 0.00, 1.00), with an e of 0.18 C/m² in size and a stiffness at zero field of 29.7 GPa. The static permittivity along that normal is 12.3.", "In a film that its substrate holds in the plane, the transverse coefficient e₃₁,f, which is the charge on its faces for a stretch in the plane, is up to 0.37 C/m² in size, with the film's normal along (x, y, z) = (0.95, 0.24, 0.22). With that normal, e₃₁,f is −0.37 C/m² for a stretch along (x, y, z) = (0.00, −0.69, 0.72), against +0.27 for one across that. Of the −0.37, −0.05 comes from the electrons with the atoms held, and −0.32 from the atoms' shifts, to which the vibration at 65 cm⁻¹ (43% O, 37% Ba and 16% Zn, by kinetic energy) gives −0.38. The harvesting figure e₃₁,f²/ε is up to 1.2 GPa, with the normal along (x, y, z) = (0.91, 0.30, 0.28), where the film's relative permittivity is 13.5.", "In size, the largest longitudinal d is 1.7 pC/N, along (x, y, z) = (0.58, 0.58, 0.58). The largest voltage coefficient g of a plate with electrodes on its faces, which is d over the free crystal's permittivity, both along its normal, is 16.9 mV m/N, along (x, y, z) = (0.52, 0.59, 0.62). The largest shear coefficient of any cut is 10.5 pC/N in size, with the field along a, and the shear in the plane normal to the field. The crystal isn't polar, so an equal pressure on all sides gives no polarisation."]}, "run_times": {"this_property": ["r²SCAN DFPT Γ-point phonons, permittivity and Born charges with their ground state (44 atoms, 16 k-points, further k-points of its own for the field's response): 2.5 min on 16 vCPUs (AMD EPYC).", "r²SCAN single point with Berry-phase polarisation (44 atoms, 30 k-points): 54 s on 4 vCPUs (AMD EPYC).", "r²SCAN single point with Berry-phase polarisation, 6 runs (44 atoms, 30 k-points): 13 to 22 s each on 16 vCPUs (AMD EPYC), summing to 1.7 min.", "Together these used 71 vCPU-minutes."]}}